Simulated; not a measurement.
{"formula": "LaBi2Sb", "space_group": "P4/mmm", "property": "Bader charges", "method": {"name": "r²SCAN+rVV10, with Bader's analysis of the density", "program": "our DFT code", "known_error": "In our tests on over 100 crystals, our DFT code's and VASP's mean charges of an element differed by 0.01 e in the median, and by about 0.3 e at most, in perchlorates, where our DFT code's match a calculation with all the electrons."}, "notes": ["A Bader charge is not an oxidation state: in a salt it's usually smaller, and in an alloy it also counts how the atoms share the space.", "Our own script averages the atoms' charges, and gives any maximum of the density on a bond between two like atoms of a non-metal or metalloid to those atoms.", "Electrons between the atoms, as in an electride, count as an atom's unless the density has a maximum there.", "The values leave out spin–orbit coupling."], "structure": {"cell": {"a": 4.8, "c": 5.196}, "sites": [["La", "1a", 0, 0, 0], ["Bi", "2e", 0, 0.5, 0.5], ["Sb", "1c", 0.5, 0.5, 0]], "relaxed_in": "r²SCAN+rVV10", "starting_structure": "a calculated one from the Alexandria database"}, "values": {"mean_charges_e": {"La": 1.47, "Bi": -0.37, "Sb": -0.73}, "mean_basin_volumes_Å3": {"La": 23.4, "Bi": 31.8, "Sb": 32.7}}, "ground_state": {"method": "r²SCAN+rVV10", "program": "our DFT code", "energy_above_hull_meV_per_atom": 105, "magnetic_order": "none"}, "run_times": {"this_property": ["Our DFT code, r²SCAN+rVV10 single point with Bader charges (4 atoms, 1,764 k-points): 24 s on 4 vCPUs (AMD EPYC)."]}}